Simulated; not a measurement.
{"formula": "Cs4IBr3", "space_group": "Cmmm", "property": "electric field gradients and quadrupole couplings", "method": {"name": "r²SCAN+rVV10", "program": "dft", "known_error": "In our tests on 74 crystals, 83 quadrupole couplings of various elements lay typically 10% from the measured ones, and within 25% four times in five, though small ones can be far off."}, "notes": ["The gradients are for atoms at rest. Vzz is the tensor's principal value of largest size. A coupling is the size of eQVzz/h, for the isotope's tabulated quadrupole moment Q (Stone, IAEA, INDC(NDS)-0833, 2021). A site's number counts its element's sites in the structure's order.", "Spin–orbit coupling is left out, which can move the gradients at and beside I. In our tests it moved some heavy elements' by next to nothing, and Bi's in Bi₂Se₃ by over half.", "The remaining notes are on the crystal's structure and ground state.", "The gap of a halide in r²SCAN+rVV10 is typically 25 to 35% too narrow, by our tests.", "With spin–orbit coupling a gap in r²SCAN+rVV10 is usually too narrow, so it needn't be nearer the real one than the gap without."], "caution": "Some of these results are doubtful; see the notes after them.", "structure": {"cell": {"a": 10.378, "b": 14.681, "c": 5.19}, "sites": [["Cs", "4g", 0.2378, 0, 0], ["Cs", "4j", 0, 0.2441, 0.5], ["I", "2c", 0.5, 0, 0.5], ["Br", "2d", 0, 0, 0.5], ["Br", "4e", 0.25, 0.25, 0]], "relaxed_in": "r²SCAN+rVV10", "starting_structure": "a calculated one from the Alexandria database"}, "values": {"sites": {"Cs1": {"Vzz_1e21_V_per_m2": 0.9, "asymmetry": 0.39, "isotope": "133Cs", "quadrupole_coupling_size_MHz": 0.074, "highest_NQR_line_MHz": 0.016}, "Cs2": {"Vzz_1e21_V_per_m2": -0.87, "asymmetry": 0.08, "isotope": "133Cs", "quadrupole_coupling_size_MHz": 0.072, "highest_NQR_line_MHz": 0.015}, "I": {"Vzz_1e21_V_per_m2": 0.78, "asymmetry": 0.83, "isotope": "127I", "quadrupole_coupling_size_MHz": 13.0, "highest_NQR_line_MHz": 3.54}, "Br1": {"Vzz_1e21_V_per_m2": -0.39, "asymmetry": 0.99, "isotope": "79Br", "quadrupole_coupling_size_MHz": 2.89, "highest_NQR_line_MHz": 1.66}, "Br2": {"Vzz_1e21_V_per_m2": 0.67, "asymmetry": 0.92, "Vzz_axis": "at 42° to its shortest bond (to Cs)", "isotope": "79Br", "quadrupole_coupling_size_MHz": 5.01, "highest_NQR_line_MHz": 2.84}}}, "ground_state": {"method": "r²SCAN+rVV10", "program": "dft", "energy_above_hull_meV_per_atom": 48, "magnetic_order": "none"}, "notes_on_the_results": {"notes": ["By Löwdin's projections, Br1's p orbital along the axis of Vzz holds 1.82 electrons, and the two across it 1.81 each on average; Br2's p orbital along the axis of Vzz holds 1.82 electrons, and the two across it 1.83 each on average. These counts move charge from anions to cations, so they compare only between sites with like neighbours, and to about 0.03 electron. In our tests an imbalance of under 0.2 electron followed the gradient poorly.", "Where the asymmetry is near 1, Vzz's sign and axis say little."]}, "run_times": {"this_property": ["r²SCAN+rVV10 single point with electric field gradients (8 atoms, 120 k-points): 44 s on 4 vCPUs (Intel Xeon).", "r²SCAN+rVV10 single point (8 atoms, 120 k-points): 66 s on 4 vCPUs (Intel Xeon).", "Together these used 7.3 vCPU-minutes."]}}